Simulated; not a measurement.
{"film": "amorphous In–Ga–Zn oxide (In:Ga:Zn = 5:1:3)", "defect": "none", "method": "Plane-wave PAW DFT in VASP 6.6.1, with the potentials In_d, Ga_d_GW, Zn, O and H, at 450 eV, in a periodic amorphous cell of about 72 metal atoms, made self-consistent at the one k-point (¼, ¼, ¼). Each run begins with a rough one in PBEsol, which in a charged cell gives a BRMIX warning, as it starts from neutral atoms. Every run is a single point at a structure that r²SCAN relaxed in our DFT code, in a cell that a learned potential had quenched. r²SCAN and LAK are meta-GGAs, and HSE06 is a screened hybrid. A shift is a core electron's binding energy, as XPS sees it, less its element's mean in the perfect cell. An initial-state shift has no hole, and is that of the depth of r²SCAN's 1s level, for the metals too. A shift with the hole comes from the cost in total energy of taking an electron from one atom's O 1s, In 3d, Ga 2p or Zn 2p shell and out of the cell, while the valence electrons relax, without spin, and the atoms and the other core electrons are held. That cost less the 1s level's depth is set against its mean over eight O, or two atoms of that metal, drawn at random from the perfect cell, and the difference is added to the initial-state shift. So a cell's drawn atoms of one element have the same mean shift in every method, and the methods' agreement on the metals is partly by construction. The crystals were relaxed in r²SCAN in VASP, and then run likewise. In, Ga and Zn count as bonded to O within 2.65, 2.35 and 2.5 Å, and to H within 2.45, 2.2 and 2.25, and H to O within 1.3.", "film's_making": "The film is modelled by 6 cubic, periodic and stoichiometric cells of 168 atoms, with no surface and no hydrogen of their own. A learned potential cooled each from a melt, at 10 K/ps from 1,900 to 700 K, at no pressure. 2 more of this film's cells were dropped for beginning to crystallise. r²SCAN relaxed the cells to zero pressure, though a cube keeps a shear stress of about 1 GPa, and aged them: it put a vacancy (neutral, and +2) or a proton at each O, or a hydride beside each metal atom, relaxed, undid that and relaxed again, and kept any form that was over 0.04 eV lower with no O–O or metal–metal bond. A wider search can still find lower ones. A sputtered or ALD film isn't made so, and its structure may differ.", "known_errors": "An initial-state shift can have the wrong sign beside a defect: in our first 450 or so defects, r²SCAN's hole added 0.4 to 1.0 eV at a hydroxyl, and took 0.3 to 1.0 eV from a metal with trapped electrons, 0.2 ± 0.1 from a hydride's metal and 0.1 ± 0.2 from an O beside a vacancy. Beside a charged defect that was alone, with no free carriers, the shifts would be roughly 0.2 eV higher for each positive charge and lower for each negative one, which can be 100% of them, and that isn't added. The few drawn atoms leave the zero of the shifts with a hole unsure by about 0.04 eV, or 8% of a shift of 0.5 eV. In five defects' cells, a cutoff of 600 eV or four k-points moved r²SCAN's shifts by at most 0.01 eV, or 2% of their mean size. Between gases, such shifts were within about 5% of those of PySCF with all electrons, though each metal had only two or three gases. No larger cell was tried, and no second code has repeated a film.", "lab_check": "Against hydroxyls' measured O 1s shifts in eight crystalline hydroxides and oxyhydroxides, r²SCAN's were 14% (0.16 eV) off on average, mostly too small, which passes our bar of 25%. LAK's and HSE06's were 12% off. In amorphous InGaZnO₄, ZnGa₂O₄ and ZnAl₂O₄, seven separations of O 1s from a metal's line, less the same in that metal's own oxide, were 92% (0.23 eV) off in r²SCAN, which misses that bar, though the sources themselves scatter by 0.1 to 0.3 eV. The shifts of metal–metal bonds in GaSe and InSe had the right sign and were 33% too small, but are too few for a test. No shift at a vacancy or a hydride was checked.", "series": "XPS shifts: perfect cells of amorphous In–Ga–Zn oxide (In:Ga:Zn = 5:1:3)", "cell": {"name": "cell 1", "atoms": "In40 Ga8 Zn24 O96", "side_Å": 12.89, "film's_density_g/cm³": 6.31}, "atoms": [{"line": "In 3d of atom 13", "neighbours": "O at 2.09, 2.09, 2.12, 2.17 and 2.18 Å; nearest metal Zn at 3.21 Å", "initial-state_shift_in_r²SCAN_eV": 0.1, "shift_with_the_hole_eV": {"r²SCAN": 0.1, "LAK": 0.08, "HSE06": 0.12}}, {"line": "In 3d of atom 18", "neighbours": "O at 2.11, 2.14, 2.19, 2.19, 2.23 and 2.35 Å; nearest metal Ga at 3.03 Å", "initial-state_shift_in_r²SCAN_eV": -0.07, "shift_with_the_hole_eV": {"r²SCAN": -0.08, "LAK": -0.06, "HSE06": -0.1}}, {"line": "Ga 2p of atom 40", "neighbours": "O at 1.82, 1.83, 1.84 and 1.88 Å; nearest metal Ga at 3.09 Å", "initial-state_shift_in_r²SCAN_eV": 0.31, "shift_with_the_hole_eV": {"r²SCAN": 0.34, "LAK": 0.33, "HSE06": 0.35}}, {"line": "Ga 2p of atom 41", "neighbours": "O at 1.80, 1.88, 1.88 and 1.92 Å; nearest metal In at 2.91 Å", "initial-state_shift_in_r²SCAN_eV": 0.2, "shift_with_the_hole_eV": {"r²SCAN": 0.17, "LAK": 0.17, "HSE06": 0.16}}, {"line": "Zn 2p of atom 49", "neighbours": "O at 1.95, 1.95, 1.95 and 2.05 Å; nearest metal In at 2.92 Å", "initial-state_shift_in_r²SCAN_eV": 0.1, "shift_with_the_hole_eV": {"r²SCAN": 0.15, "LAK": 0.15, "HSE06": 0.18}}, {"line": "Zn 2p of atom 69", "neighbours": "O at 1.91, 1.98, 1.98 and 1.99 Å; nearest metal In at 2.86 Å", "initial-state_shift_in_r²SCAN_eV": -0.33, "shift_with_the_hole_eV": {"r²SCAN": -0.39, "LAK": -0.39, "HSE06": -0.42}}, {"line": "O 1s of atom 72", "neighbours_(and_how_many_O_each_metal_has)": "Ga at 1.84 Å (4 O), In at 2.18 Å (6 O), In at 2.20 Å (6 O), Zn at 2.21 Å (4 O)", "initial-state_shift_in_r²SCAN_eV": 0.45, "shift_with_the_hole_eV": {"r²SCAN": 0.6, "LAK": 0.62, "HSE06": 0.63}}, {"line": "O 1s of atom 88", "neighbours_(and_how_many_O_each_metal_has)": "Zn at 1.96 Å (4 O), In at 2.17 Å (6 O), In at 2.26 Å (6 O), In at 2.28 Å (6 O)", "initial-state_shift_in_r²SCAN_eV": 0.05, "shift_with_the_hole_eV": {"r²SCAN": -0.03, "LAK": -0.03, "HSE06": -0.02}}, {"line": "O 1s of atom 95", "neighbours_(and_how_many_O_each_metal_has)": "Zn at 1.98 Å (6 O), In at 2.07 Å (6 O), In at 2.11 Å (6 O)", "initial-state_shift_in_r²SCAN_eV": -0.85, "shift_with_the_hole_eV": {"r²SCAN": -0.88, "LAK": -0.89, "HSE06": -0.92}}, {"line": "O 1s of atom 141", "neighbours_(and_how_many_O_each_metal_has)": "Zn at 1.96 Å (4 O), Zn at 2.09 Å (5 O), In at 2.16 Å (6 O), In at 2.18 Å (6 O)", "initial-state_shift_in_r²SCAN_eV": 0.15, "shift_with_the_hole_eV": {"r²SCAN": 0.14, "LAK": 0.13, "HSE06": 0.15}}, {"line": "O 1s of atom 143", "neighbours_(and_how_many_O_each_metal_has)": "Zn at 1.98 Å (5 O), Zn at 2.06 Å (4 O), In at 2.13 Å (5 O), In at 2.17 Å (6 O)", "initial-state_shift_in_r²SCAN_eV": 0.39, "shift_with_the_hole_eV": {"r²SCAN": 0.41, "LAK": 0.41, "HSE06": 0.43}}, {"line": "O 1s of atom 159", "neighbours_(and_how_many_O_each_metal_has)": "Zn at 1.91 Å (4 O), Zn at 2.00 Å (4 O), Zn at 2.03 Å (5 O), In at 2.12 Å (5 O)", "initial-state_shift_in_r²SCAN_eV": -0.02, "shift_with_the_hole_eV": {"r²SCAN": 0.14, "LAK": 0.11, "HSE06": 0.12}}, {"line": "O 1s of atom 165", "neighbours_(and_how_many_O_each_metal_has)": "In at 2.10 Å (5 O), In at 2.11 Å (6 O), In at 2.15 Å (6 O)", "initial-state_shift_in_r²SCAN_eV": -0.54, "shift_with_the_hole_eV": {"r²SCAN": -0.6, "LAK": -0.6, "HSE06": -0.6}}, {"line": "O 1s of atom 167", "neighbours_(and_how_many_O_each_metal_has)": "In at 2.11 Å (5 O), In at 2.15 Å (6 O), In at 2.31 Å (6 O)", "initial-state_shift_in_r²SCAN_eV": -0.41, "shift_with_the_hole_eV": {"r²SCAN": -0.57, "LAK": -0.53, "HSE06": -0.58}}], "initial-state_shifts_of_all_its_atoms_in_r²SCAN_eV": {"In": {"atoms": 40, "standard_deviation": 0.34, "least": -0.64, "most": 0.95, "mean_by_neighbours,_where_three_or_more_have_them": {"the 13 with 5 O": 0.21, "the 27 with 6 O": -0.1}}, "Ga": {"atoms": 8, "standard_deviation": 0.25, "least": -0.42, "most": 0.37, "mean_by_neighbours,_where_three_or_more_have_them": {"the 8 with 4 O": 0.0}}, "Zn": {"atoms": 24, "standard_deviation": 0.31, "least": -0.42, "most": 0.96, "mean_by_neighbours,_where_three_or_more_have_them": {"the 17 with 4 O": 0.0, "the 5 with 5 O": -0.11}}, "O": {"atoms": 96, "standard_deviation": 0.39, "least": -0.89, "most": 1.18, "mean_by_neighbours,_where_three_or_more_have_them": {"the 4 with In2Ga": 0.15, "the 9 with In2GaZn": 0.4, "the 4 with In2Zn": -0.62, "the 17 with In2Zn2": -0.07, "the 7 with In3": -0.49, "the 3 with In3Ga": 0.4, "the 23 with In3Zn": 0.01, "the 11 with In4": -0.08, "the 5 with InGaZn": -0.06, "the 5 with InGaZn2": 0.03, "the 4 with InZn3": 0.01}}}, "mean_binding_energy_of_O_1s_less_a_metal_line's,_less_the_same_in_its_crystalline_oxide_eV": {"In 3d, against In₂O₃": {"r²SCAN": -0.05, "LAK": -0.05, "HSE06": -0.09}, "Ga 2p, against β-Ga₂O₃": {"r²SCAN": -0.59, "LAK": -0.57, "HSE06": -0.62}, "Zn 2p, against ZnO": {"r²SCAN": -0.55, "LAK": -0.52, "HSE06": -0.51}}, "mean_seconds_for_one_hole_on_16_vCPUs,_with_the_last_two_starting_from_r²SCAN's_orbitals": {"the start in PBEsol": 249, "r²SCAN": 451, "LAK": 561, "HSE06": 2512}, "run_times": ["r²SCAN ground state, with core levels and field gradients, in VASP (168 atoms): 720 s on 16 vCPUs (Intel Xeon).", "single points with a core hole in r²SCAN, then LAK, then HSE06, in VASP, 14 runs (168 atoms): 2,587 to 5,929 s each on 16 vCPUs (AMD EPYC, Intel Xeon).", "LAK ground state, with core levels and field gradients, in VASP (168 atoms): 557 s on 16 vCPUs (Intel Xeon).", "HSE06 ground state, with core levels and field gradients, in VASP (168 atoms): 2,646 s on 16 vCPUs (AMD EPYC)."]}